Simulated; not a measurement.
{"formula": "C14H13N5O5S", "space_group": "P-1", "property": "effective masses", "method": {"name": "r²SCAN+rVV10 without spin–orbit coupling or phonons, as the bare bands' conductivity masses, averaged over each edge's carriers at 300 K", "program": "The DFT code and BoltzTraP2 26.3.1"}, "notes": ["A carrier's mass is the harmonic mean over directions.", "The distance to the next band is the least at one k-point, among the states within 0.1 eV of the edge.", "A density-of-states mass gives the effective density of states at 300 K, and can lie under the conductivity mass where a band isn't parabolic.", "Values are capped at 50 mₑ. A heavier mass is only rough, and the interpolation's noise can make it far too light.", "Coordinates of k are in the reciprocal axes of the conventional cell.", "The remaining notes are on the crystal's structure and ground state.", "In a crystal of molecules, the gap in r²SCAN+rVV10 was typically 35 to 45% narrower than by G₀W₀ in our tests."], "values": {"electron_mass_mₑ": 36, "electron_masses_by_direction_mₑ": {"at 5° from b": 19, "at 16° from the normal to the bc plane": 44, "at 6° from the normal to the ab plane": "over 50"}, "electron_density_of_states_mass_mₑ": 11, "effective_density_of_conduction_states_at_300_K_per_cm3": 8.7e+20, "conduction_bottom_at": "zone-boundary point k = (0.5, 0, 0)", "distance_to_the_next_conduction_band_eV": 0.04, "hole_mass_mₑ": 12, "hole_masses_by_direction_mₑ": {"at 3° from b": 4.5, "at 14° from the normal to the bc plane": 50, "normal to the ab plane": "over 50"}, "hole_density_of_states_mass_mₑ": 9.3, "effective_density_of_valence_states_at_300_K_per_cm3": 7.1e+20, "valence_top_at": "zone-boundary point k = (0, 0.5, 0)", "distance_to_the_next_valence_band_eV": 0.34}, "structure": {"cell": {"a": 8.706, "b": 8.635, "c": 11.342, "alpha": 76.56, "beta": 71.03, "gamma": 63.38}, "sites": [["C", "2i", 0.0148, 0.0267, 0.2386], ["C", "2i", 0.0315, 0.277, 0.4757], ["C", "2i", 0.0366, 0.6666, 0.0924], ["C", "2i", 0.043, 0.0754, 0.6597], ["C", "2i", 0.0593, 0.819, 0.4233], ["C", "2i", 0.1829, 0.0214, 0.2228], ["C", "2i", 0.2263, 0.8137, 0.407], ["C", "2i", 0.2651, 0.5808, 0.1684], ["C", "2i", 0.2802, 0.6885, 0.0583], ["C", "2i", 0.2865, 0.9176, 0.3063], ["C", "2i", 0.3196, 0.51, 0.755], ["C", "2i", 0.3917, 0.5117, 0.2398], ["C", "2i", 0.433, 0.8548, 0.8984], ["C", "2i", 0.4466, 0.3298, 0.9266], ["H", "2i", 0.0635, 0.8935, 0.8279], ["H", "2i", 0.0513, 0.5012, 0.2644], ["H", "2i", 0.0895, 0.3191, 0.9161], ["H", "2i", 0.1926, 0.5556, 0.8242], ["H", "2i", 0.2325, 0.1005, 0.1441], ["H", "2i", 0.2793, 0.2928, 0.4316], ["H", "2i", 0.3065, 0.7313, 0.4714], ["H", "2i", 0.3317, 0.8719, 0.8549], ["H", "2i", 0.3281, 0.4087, 0.708], ["H", "2i", 0.3337, 0.6172, 0.6867], ["H", "2i", 0.4161, 0.9164, 0.2933], ["H", "2i", 0.4093, 0.9805, 0.9221], ["H", "2i", 0.4363, 0.1986, 0.1659], ["O", "2i", 0.0339, 0.6143, 0.6047], ["O", "2i", 0.2868, 0.1613, 0.6911], ["O", "2i", 0.3203, 0.2874, 0.9656], ["O", "2i", 0.3851, 0.9159, 0.571], ["O", "2i", 0.3834, 0.4226, 0.3421], ["N", "2i", 0.1057, 0.5697, 0.1887], ["N", "2i", 0.1392, 0.7418, 0.0104], ["N", "2i", 0.2007, 0.2267, 0.4852], ["N", "2i", 0.4221, 0.7333, 0.0107], ["N", "2i", 0.4624, 0.4434, 0.8183], ["S", "2i", 0.2534, 0.0829, 0.6084]], "relaxed_in": "r²SCAN+rVV10", "starting_structure": "a measured one from the Crystallography Open Database"}, "ground_state": {"method": "r²SCAN+rVV10", "program": "dft", "energy_above_hull_meV_per_atom": 210, "magnetic_order": "none"}, "notes_on_the_results": {"notes": ["Electrons, whose edge lies at the zone-boundary point k = (0.5, 0, 0): 19.0 mₑ at 5° from b, 44.1 at 16° from the normal to the bc plane and 120 at 6° from the normal to the ab plane, with a harmonic mean of 36.0. Their density-of-states mass, with all bands and valleys, is 10.7 mₑ. At the edge's own wavevector, the next band lies 0.19 eV higher. Among the states within 0.1 eV of the edge, that vertical distance falls to about 0.04 eV.", "Holes, whose edge lies at the zone-boundary point k = (0, 0.5, 0): 4.52 mₑ at 3° from b, 49.9 at 14° from the normal to the bc plane and 780 normal to the ab plane, with a harmonic mean of 12.4. Their density-of-states mass, with all bands and valleys, is 9.32 mₑ. At the edge's own wavevector, the next band lies 0.51 eV lower. Among the states within 0.1 eV of the edge, that vertical distance falls to about 0.34 eV."], "on_the_method": {"known_error": "We have no test on crystals of molecules or on bands as narrow as its electrons' and holes', whose masses depend strongly on the functional, and whose real carriers often hop as small polarons."}}, "run_times": {"this_property": ["r²SCAN+rVV10 single point with band energies, 4 runs (76 atoms, 18 k-points): from 45 s (bands at 46 k-points) to 2.1 min (bands at 320 k-points) on 16 vCPUs (Intel Xeon), summing to 6.3 min.", "BoltzTraP2, band interpolation and Boltzmann transport (76 atoms, 4 bands, 217 irreducible k-points): 2 s on 4 vCPUs (AMD EPYC).", "Together these used 1.7 vCPU-hours."]}}